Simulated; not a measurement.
{"formula": "RaGe6N8", "space_group": "Imm2", "property": "refractive index and optical absorption", "method": {"name": "r²SCAN by independent particles, moved to HSE06's gap, without excitons, local fields, phonons or spin–orbit coupling", "program": "dft", "known_error": "In our tests on 54 crystals with direct gaps over 1.2 eV, it missed the refractive index measured below the gap by 3% on average, while Abbe numbers were about a quarter too high, and absorption near the edge was often only half the measured."}, "notes": ["Coordinates of k are in the reciprocal axes of the conventional cell.", "The remaining notes are on the crystal's structure and ground state.", "Nearly all the compounds of Ra from which the hull is built are copies of like elements' compounds, so a missing competing phase is likelier than usual.", "The gap in r²SCAN is typically 20 to 30% too narrow, by our tests."], "structure": {"cell": {"a": 8.365, "b": 9.813, "c": 5.121}, "sites": [["Ra", "2a", 0, 0, 0], ["Ge", "4d", 0, 0.3742, 0.4685], ["Ge", "8e", 0.2026, 0.3404, 0.9761], ["N", "4c", 0.2048, 0, 0.5495], ["N", "4d", 0, 0.3122, 0.127], ["N", "8e", 0.1833, 0.3037, 0.621]], "relaxed_in": "r²SCAN", "starting_structure": "a guess, made by putting other elements into another crystal's structure, with its cell estimated from like compounds, by learned potentials and a fit to DFT's volumes"}, "values": {"refractive_index_at_long_wavelengths": 2.19, "electronic_permittivity": 4.81, "refractive_index_at_589_nm": 2.26, "refractive_index_at_589_nm_by_polarisation": {"along a": 2.23, "along b": 2.3, "along c": 2.24}, "birefringence_at_long_wavelengths": 0.049, "birefringence_at_589_nm": 0.062, "abbe_number": 27, "onset_of_direct_absorption_at_1_per_μm_eV": 4.6, "onset_above_band_gap_eV": 0.38, "onset_of_direct_absorption_at_10_per_μm_eV": 4.66, "direct_absorption_at_589_nm_per_μm": 0, "efficiency_of_an_ideal_solar_cell_0.5_μm_thick_by_direct_absorption_percent": 0.0}, "ground_state": {"method": "r²SCAN", "program": "dft", "energy_above_hull_meV_per_atom": 0, "magnetic_order": "none"}, "notes_on_the_results": {"notes": ["Every transition is moved up by 0.84 eV, which makes the least direct gap 4.60 eV, as in HSE06. The band gap in HSE06 is 4.22 eV, and without phonons nothing is absorbed between the two.", "The transition across r²SCAN's least direct gap, at a point near k = (0, 0.44, 0), is allowed: its Kane energy 2|p|²/m is 3.51 eV, as a mean over polarisations (5.5 along a, 3.0 along b and 2.0 along c). That is summed over the 2 transitions within about 0.03 eV of the lowest. Another strong transition lies only 0.05 eV higher, and isn't counted.", "Up to 12 eV, the mean ε₂, smoothed by 0.1 eV, has peaks of 4.3 at 5.7 eV and 6.4 at 9.0 eV.", "The onsets share the error of HSE06's gap. In our tests on crystals other than halides to which it gave 4 to 6 eV, HSE06 missed 14 measured band gaps by 0.4 eV on average, nearly always too narrow, and 28 edges of absorption by as much, either way."]}, "run_times": {"this_property": ["HSE06 single point with band energies (15 atoms, 32 k-points, bands at 5 k-points): 28 s on 16 vCPUs (AMD EPYC).", "r²SCAN single point with independent-particle optics, 2 runs (15 atoms, 96 k-points): 53 s (1 k-point for the optics, 32 empty bands) and 13 min (51 empty bands, k·p interpolation between the k-points) on 4 vCPUs (Intel Xeon).", "Together these used 65 vCPU-minutes."]}}